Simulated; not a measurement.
{"material": "amorphous Ta₅₉Mg₃₀Hf₁₁ oxide", "family": "amorphous high-κ oxides", "design": {"base": "Ta", "second": "Hf", "second_percent": 11, "third": "Mg", "third_percent": 30, "fourth": null, "fourth_percent": 0, "nitrogen": 0}, "nominal_atomic_percent": {"Hf": 3.67, "Mg": 10.02, "O": 66.61, "Ta": 19.7}, "method": "One cell of this glass, which learned potentials quenched from the melt and DFT then relaxed. One cell's values scatter about the glass's. Springs kept the hot anions from pairing. So fast a quench leaves more disorder than a real glass has, and the composition may really crystallise or unmix. VASP then calculated the cells in r²SCAN+rVV10 at one k-point, without spin. A cell counts as relaxed if no force is over 0.15 eV/Å. A learned potential proposes how the ions follow a strain or a field, and directions in which it slides are pinned. That can leave one cell's modulus a fifth too high. The moduli are Voigt's averages, an upper bound. Neighbours are counted within 1.32 times the cation's usual distance to its three nearest anions, and their means are over the cations. The mean bond length averages each kind of bond's median. The formation energy is from the elements' crystals and molecules, whose runs had their own cutoff and k-meshes, with no correction. The electrons' responses are plain r²SCAN's. The spectrum is of independent electrons on a finer mesh, with the empty bands raised by HSE06's shift. Tauc's line is fitted where α is 30,000 to 200,000 per cm, and no gap is given where it ends well below the cells' lowest transitions. The index is at 633 nm, from ε∞ in a finite field, with that spectrum's dispersion.", "check_against_measurements": {"summary": "Against measurements on dense films and bulk glasses of oxides and oxynitrides, this method's mean error, and its root-mean-square error in a change, were: density 1% low and 5% (45 cases); Young's modulus 18% low and 21% (29 cases); index 1% high and 3% (34 cases); dielectric constant κ 3% low and 37% (76 cases); Tauc gap 13% low and 23% (31 cases, and 1 with no value). Over amorphous materials of all sorts, they were 1% high and 2% for 50 bond lengths, and 1% high and 13% for 53 coordination numbers. No formation energy or thermal conductivity was compared.", "properties": {"density": {"bar": "met", "least_change_taken_as_resolved": "12%"}, "Young's modulus": {"bar": "missed, with an error in a change of 21% (23% among films), against a bar of 11% and 64% for predicting no change", "least_change_taken_as_resolved": "26%"}, "refractive index": {"bar": "missed, with an error in a change of 4.1% among films, against a bar of 3.5% and 19% for predicting no change", "least_change_taken_as_resolved": "7%"}, "dielectric constant κ": {"bar": "missed, with an error in a change of 37% (45% among films), against a bar of 15% and 90% for predicting no change", "least_change_taken_as_resolved": "57%"}, "Tauc gap": {"bar": "missed, with an error in a change of 23%, against a bar of 9% and 39% for predicting no change", "least_change_taken_as_resolved": "26%"}, "mean bond length": {"bar": "missed, with an error in a change of 2.7% among films, against a bar of 2% and 22% for predicting no change", "least_change_taken_as_resolved": "4%"}, "mean coordination number": {"bar": "missed, with an error in a change of 13% (15% among films), against a bar of 10% and 69% for predicting no change", "least_change_taken_as_resolved": "17%"}}}, "atoms_in_the_cell": {"Hf": 4, "Mg": 10, "O": 68, "Ta": 20}, "density_g_per_cm3": 7.379, "youngs_modulus_gpa": 106.976, "mean_coordination": 5.706, "mean_bond_length_angstrom": 2.013, "formation_energy_ev_per_atom": -3.116, "static_dielectric_constant": 20.09, "refractive_index": 2.044, "tauc_gap_ev": 4.72, "bulk_modulus_gpa": 92.648, "shear_modulus_gpa": 40.907, "electronic_dielectric_constant": 4.027, "hse06_gap_between_levels_at_gamma_ev": 4.631, "failures": [], "structure_from_the_learned_potential": {"cubic_cell_side_angstrom": 10.861, "positions_angstrom": {"Hf": [[8.424, 7.372, 5.234], [7.718, 5.4, 0.226], [10.618, 6.184, 2.885], [9.987, 2.601, 2.038]], "Mg": [[6.341, 1.21, 5.136], [9.14, 1.929, 7.319], [2.694, 8.264, 4.667], [2.321, 3.135, 8.458], [9.133, 9.414, 8.026], [6.853, 9.874, 3.166], [5.52, 2.774, 7.289], [8.421, 0.536, 0.114], [10.855, 7.297, 9.08], [8.224, 4.024, 4.636]], "O": [[9.252, 7.516, 3.522], [4.699, 9.31, 10.259], [6.943, 6.942, 6.925], [4.358, 6.639, 10.223], [4.143, 2.499, 2.502], [1.108, 10.218, 0.786], [1.767, 3.74, 6.592], [8.243, 9.793, 1.584], [5.014, 1.148, 8.516], [0.724, 0.406, 9.122], [8.912, 3.694, 8.319], [6.81, 2.774, 3.875], [1.476, 5.33, 1.92], [5.518, 10.346, 6.522], [4.07, 4.802, 3.747], [6.596, 0.35, 10.133], [0.279, 5.774, 4.849], [9.207, 3.956, 0.253], [5.607, 0.925, 1.449], [6.401, 5.113, 9.411], [7.079, 5.674, 4.396], [4.293, 3.806, 8.307], [5.274, 2.891, 10.752], [5.227, 9.4, 2.013], [2.915, 9.584, 3.098], [1.407, 7.479, 3.413], [2.963, 7.748, 1.109], [8.613, 0.41, 8.633], [9.223, 9.066, 5.876], [4.525, 2.383, 5.673], [9.74, 3.268, 5.849], [1.925, 9.465, 5.91], [5.367, 0.166, 3.895], [3.288, 0.401, 0.822], [2.626, 4.901, 9.602], [6.956, 7.504, 0.413], [2.927, 1.887, 9.895], [5.293, 6.756, 2.328], [9.666, 4.323, 3.068], [4.394, 7.817, 7.602], [10.445, 0.496, 6.385], [2.7, 1.003, 4.043], [7.101, 9.169, 7.922], [0.359, 5.812, 10.543], [0.024, 9.818, 3.447], [8.002, 2.004, 1.561], [6.758, 4.164, 6.709], [9.322, 8.62, 9.978], [4.427, 7.419, 5.136], [1.906, 7.508, 9.592], [8.799, 5.991, 9.362], [6.717, 8.432, 4.731], [1.349, 2.61, 1.512], [1.838, 3.465, 4.081], [8.973, 6.328, 1.393], [10.122, 1.458, 3.626], [10.802, 7.88, 1.361], [0.137, 8.893, 7.911], [9.059, 5.748, 6.387], [3.62, 4.746, 0.933], [2.17, 1.262, 6.91], [2.781, 9.922, 8.438], [10.255, 1.302, 0.455], [6.518, 4.437, 1.503], [7.149, 1.573, 6.907], [0.595, 2.971, 9.524], [0.185, 5.451, 7.997], [7.968, 0.106, 4.418]], "Ta": [[2.646, 3.74, 2.432], [0.094, 4.636, 6.253], [10.276, 4.37, 9.568], [1.261, 9.025, 2.263], [5.053, 7.988, 0.887], [4.565, 4.581, 9.946], [7.692, 5.316, 7.751], [1.254, 1.055, 10.73], [9.774, 10.743, 4.687], [3.972, 0.333, 2.721], [6.716, 0.185, 8.194], [1.19, 10.349, 7.316], [8.902, 8.22, 0.84], [4.695, 1.085, 10.469], [2.718, 2.268, 5.442], [5.292, 6.108, 4.032], [5.795, 8.515, 6.463], [2.219, 6.098, 0.211], [6.302, 2.662, 2.095], [3.494, 8.403, 9.109]]}}, "structure_relaxed_by_dft": {"cubic_cell_side_angstrom": 10.842, "positions_angstrom": {"Hf": [[8.444, 7.332, 5.16], [7.704, 5.386, 0.221], [10.608, 6.188, 2.846], [9.985, 2.588, 2.041]], "Mg": [[6.361, 1.216, 5.133], [9.135, 1.924, 7.299], [2.672, 8.227, 4.689], [2.327, 3.116, 8.445], [9.116, 9.384, 8.059], [6.848, 9.871, 3.168], [5.492, 2.757, 7.279], [8.392, 0.53, 0.16], [10.813, 7.278, 9.092], [8.237, 4.01, 4.592]], "O": [[9.19, 7.571, 3.395], [4.665, 9.343, 10.263], [6.981, 6.953, 6.898], [4.347, 6.647, 10.222], [4.147, 2.512, 2.51], [1.124, 10.166, 0.736], [1.775, 3.778, 6.59], [8.21, 9.793, 1.595], [5.006, 1.138, 8.5], [0.716, 0.396, 9.101], [8.873, 3.696, 8.276], [6.79, 2.783, 3.877], [1.471, 5.324, 1.917], [5.552, 10.336, 6.506], [4.02, 4.808, 3.744], [6.6, 0.357, 10.123], [0.184, 5.867, 4.839], [9.168, 3.922, 0.226], [5.593, 0.908, 1.45], [6.381, 5.108, 9.396], [7.093, 5.664, 4.356], [4.276, 3.769, 8.317], [5.255, 2.853, 10.743], [5.223, 9.392, 2.023], [2.934, 9.556, 3.138], [1.416, 7.454, 3.405], [2.952, 7.761, 1.103], [8.619, 0.409, 8.608], [9.248, 9.01, 5.836], [4.494, 2.384, 5.669], [9.753, 3.254, 5.824], [1.877, 9.465, 5.874], [5.376, 0.185, 3.903], [3.265, 0.418, 0.87], [2.628, 4.881, 9.606], [6.952, 7.488, 0.45], [2.921, 1.85, 9.878], [5.249, 6.757, 2.348], [9.664, 4.317, 3.055], [4.419, 7.791, 7.594], [10.419, 0.492, 6.371], [2.668, 1.033, 4.027], [7.1, 9.149, 7.928], [0.359, 5.778, 10.52], [0.054, 9.803, 3.388], [7.985, 2.008, 1.568], [6.66, 4.194, 6.713], [9.315, 8.592, 10.012], [4.434, 7.423, 5.126], [1.901, 7.476, 9.551], [8.783, 5.989, 9.34], [6.727, 8.408, 4.699], [1.339, 2.612, 1.512], [1.772, 3.491, 4.087], [8.99, 6.286, 1.362], [10.093, 1.454, 3.625], [10.835, 7.838, 1.337], [0.126, 8.869, 7.913], [9.02, 5.695, 6.343], [3.616, 4.744, 0.945], [2.137, 1.289, 6.921], [2.781, 9.885, 8.393], [10.228, 1.288, 0.455], [6.481, 4.439, 1.486], [7.144, 1.601, 6.9], [0.596, 2.956, 9.486], [0.166, 5.444, 7.965], [7.973, 0.091, 4.43]], "Ta": [[2.641, 3.75, 2.452], [0.083, 4.656, 6.213], [10.255, 4.355, 9.542], [1.32, 8.99, 2.232], [5.074, 7.981, 0.89], [4.566, 4.544, 9.953], [7.673, 5.302, 7.73], [1.244, 1.042, 10.725], [9.783, 10.684, 4.673], [3.964, 0.335, 2.746], [6.724, 0.19, 8.179], [1.173, 10.338, 7.313], [8.913, 8.204, 0.91], [4.676, 1.023, 10.454], [2.684, 2.292, 5.443], [5.284, 6.088, 4.045], [5.818, 8.495, 6.439], [2.22, 6.1, 0.212], [6.273, 2.656, 2.092], [3.499, 8.375, 9.093]]}}, "run_times": ["melt and quench on the learned potential PET-MAD-S 1.6 (with VASP's single points, to correct its pressure), 6 runs (99 to 102 atoms): 6,328 to 6,879 s each on 4 vCPUs (AMD EPYC).", "r²SCAN+rVV10 relaxation in VASP, 6 runs (99 to 102 atoms): 369 to 1,044 s each on 16 vCPUs (AMD EPYC, Intel Xeon).", "r²SCAN response to a field in VASP, 4 runs (99 to 102 atoms): 962 to 2,348 s each on 16 vCPUs (AMD EPYC, Intel Xeon).", "r²SCAN+rVV10 force constants in VASP, 4 runs (99 to 102 atoms): 459 to 728 s each on 16 vCPUs (AMD EPYC, Intel Xeon).", "r²SCAN+rVV10 elastic constants in VASP, 6 runs (99 to 102 atoms): 876 to 1,865 s each on 16 vCPUs (AMD EPYC, Intel Xeon).", "HSE06 levels in VASP, 4 runs (99 to 102 atoms): 132 to 321 s each on 16 vCPUs (AMD EPYC, Intel Xeon).", "r²SCAN optical spectrum in VASP, 4 runs (99 to 102 atoms): 277 to 800 s each on 16 vCPUs (AMD EPYC, Intel Xeon)."]}